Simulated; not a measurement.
{"formula": "Pt7AuBi2Sb2", "space_group": "I4/mmm", "property": "electric field gradients and quadrupole couplings", "method": {"name": "r²SCAN", "program": "dft", "known_error": "These runs use's own PAW data, which differ from the ground state's."}, "notes": ["Spin–orbit coupling is left out, which can move the gradients at and beside Pt, Au, Bi and Sb. In our tests it moved some heavy elements' by next to nothing, and Bi's in Bi₂Se₃ by over half."], "caution": "Some of these results are doubtful; see the notes after them.", "structure": {"cell": {"a": 3.983, "c": 31.924}, "sites": [["Pt", "2a", 0, 0, 0], ["Pt", "4e", 0, 0, 0.1995], ["Pt", "8g", 0, 0.5, 0.0649], ["Au", "2b", 0, 0, 0.5], ["Bi", "4e", 0, 0, 0.2866], ["Sb", "4e", 0, 0, 0.118]], "relaxed_in": "r²SCAN", "starting_structure": "a calculated one from the Alexandria database"}, "values": {"sites": {"Pt1": {"Vzz_1e21_V_per_m2": null}, "Pt2": {"Vzz_1e21_V_per_m2": -21.6, "asymmetry": 0.0}, "Pt3": {"Vzz_1e21_V_per_m2": 6.08, "asymmetry": 0.38}, "Au": {"Vzz_1e21_V_per_m2": null}, "Bi": {"Vzz_1e21_V_per_m2": -15.8, "asymmetry": 0.0, "Vzz_axis": "along c (towards a neighbouring Pt)", "isotope": "209Bi", "quadrupole_coupling_size_MHz": 162, "highest_NQR_line_MHz": 27.0}, "Sb": {"Vzz_1e21_V_per_m2": -20.8, "asymmetry": 0.0, "isotope": "121Sb", "quadrupole_coupling_size_MHz": 272, "highest_NQR_line_MHz": 81.7}}}, "ground_state": {"method": "r²SCAN", "program": "dft", "energy_above_hull_meV_per_atom": 48, "magnetic_order": "none"}, "notes_on_the_results": {"notes": ["The gradients are for atoms at rest. Vzz is the tensor's principal value of largest size. A coupling is the size of eQVzz/h, for the isotope's tabulated quadrupole moment Q (Stone, IAEA, INDC(NDS)-0833, 2021, and for Bi arXiv:2503.19488). A site's number counts its element's sites in the structure's order.", "In 10²¹ V/m², Vzz comes out as −0.81 (asymmetry 0.00) at Pt1 and −0.06 (asymmetry 0.00) at Au. That isn't given as a value, since it changes much with the k-points.", "At Bi, a coarser mesh of k-points changes the gradient by 12%.", "By Löwdin's projections in the DFT code, Bi's p orbital along the axis of Vzz holds 1.04 electrons, and the two across it 1.01 each on average. These counts move charge from anions to cations, so they compare only between sites with like neighbours, and to about 0.03 electron. In our tests an imbalance of under 0.2 electron followed the gradient poorly.", "The gradient at Pt2 and Pt3 is what is left of large parts that cancel.", "At Pt2, Pt3 and Sb, a coarser mesh of k-points may change the gradient by up to a quarter, or by 0.04 × 10²¹ V/m² where it is small.", "We haven't compared a gradient at Pt2 and Pt3 with measurement, so the known error doesn't cover it."]}, "run_times": {"this_property": ["r²SCAN single point with electric field gradients (12 atoms, 784 k-points): 2.8 min on 4 vCPUs (Intel Xeon).", "r²SCAN single point with electric field gradients on a coarser k-mesh as a check (12 atoms, 400 k-points): 40 s on 4 vCPUs (Intel Xeon).", "r²SCAN single point (12 atoms, 400 k-points): 60 s on 4 vCPUs (Intel Xeon).", "Together these used 18 vCPU-minutes."]}}